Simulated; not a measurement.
{"property": "formation energy and charge levels of a defect in a 2D semiconductor or insulator", "host": "monolayer ZrNCl (β)", "formula": "ZrNCl", "defect": "Zr on a site of N", "symbol": "Zr_N", "series": ["Atoms on a site of N, in monolayer ZrNCl, with what is put in changing", "Monolayers with Zr on the site of an anion, with the host changing"], "method": "Plane-wave PAW DFT in our DFT code, on a free-standing monolayer that repeats only in its plane, with no symmetry and no vibrations. r²SCAN+rVV10 made 75 rough relaxations in a cell of 72 sites at one k-point, from different sites, remade bonds, random moves and net spins, and from the lowest neutral shapes among 120 relaxations in the learned potential PET-MAD and in another. r²SCAN+rVV10 relaxed the lowest few at each charge in the main cell of 162 sites at Γ, and HSE06, which has no dispersion here, relaxed the lowest few of those, and each charge's shape at the next. r²SCAN+rVV10 also tried HSE06's lowest. rev-vdW-DF2 relaxed only r²SCAN+rVV10's lowest, or failing that HSE06's. Each of these three functionals has its own lattice, which is held. Forces were brought under 0.025 eV/Å. The charges from −2 to +2 were tried. The screened hybrid is a single point on HSE06's structure. It is r²SCAN with a share of exact exchange that follows the sheet's calculated screening, from 16% at short range to 100% at long range. Spin–orbit coupling is only in the values that name it, which are single points with any moment along the normal. Each listed charge's lowest state in the main cell was tested by our DFT code's search for lower electronic states. A charged cell is corrected to a lone defect by our own form of the dielectric-slab correction (after Komsa and others, Phys. Rev. X 4, 031044), with r²SCAN+rVV10's static polarisabilities and the far atoms' potentials.", "lab_check_and_known_error": "This kind missed its lab check for levels, sites and ionisation energies, and passed it for the type of doping. The levels were measured by tunnelling in Mo and W dichalcogenides on substrates, while these sheets are free, and are themselves uncertain by 0.1 to 0.35 eV. With spin–orbit shifts added, HSE06's one-electron levels missed 21 measured depths by 0.30 eV on average (14% of the gap, against a mark of 10%), mostly by being shallower, and ordered 87% of clearly different pairs rightly. Its charge transition levels missed 12 by 0.29 eV (15%), the screened hybrid's by 0.27 (14%), and both ordered only 55% rightly. HSE06 had the measured type of doping in 24 of 26 cases, and the site, shape or spin in 10 of 14, some of them measured on thicker crystals, and two hosts' ionisation energies missed by 3% on average. Before doubtful measurements were set aside those were 25 of 29, 10 of 15 and, for three hosts, 6%. No formation energy was checked against a measurement. In r²SCAN+rVV10, and mostly in Mo and W dichalcogenides, a cell about twice as large moved formation energies and levels by 0.02 eV on average (under 1% of the mean energy or gap), though a shallow carrier's can move by 0.2. In that functional VASP repeated 49 formation energies to 0.02 eV on average (0.7% of their mean size), and 99 levels to under 0.01 eV (0.3% of the gap). In 59 cases from across this kind, a search with three times the starts found an HSE06 state that was over 0.1 eV lower (4% of a typical gap) at 10 of 195 charges, by up to 0.85 eV, though at none in a Mo or W dichalcogenide.", "definitions": "A defect counts as named while its guests stay near their sites and no other atom leaves its own by most of a bond. Other defects of the same atoms, such as swaps, weren't searched in full. Charge transition levels are thermodynamic, between the lowest shapes and spins found at each charge, and include the weakly screened energy of charging a sheet in vacuum. Of the band gaps, only the screened hybrid's and G₀W₀'s have that energy too, so a level just beyond another method's edge (a negative depth) can be inside a free sheet's gap. The screened hybrid's depths can be a few tenths of an eV too large, as its gap is mostly wider than G₀W₀'s and lacks spin–orbit coupling. A substrate or a dielectric would narrow the gap, and make donors and acceptors shallower. A carrier spreads over the cell if its mean weight on the outer half of the atoms is over 60% of that on all. A charge that is only such a carrier isn't counted, and a method that doesn't hold a charge has no value for its levels. A defect that is positive at mid-gap acts as a donor, and one that is negative as an acceptor, while a neutral one may still be a deep trap. There two charges are given where a level lies within 0.1 eV, and a neutral defect's spread carrier counts as given up. The screening length is 2π times the in-plane polarisability. One-electron levels are Kohn–Sham eigenvalues above that method's valence band, aligned by the far atoms with no charge correction. They're among the ten bands on either side of the last filled one, less those that spread over the cell. Without spin or spin–orbit coupling each holds two electrons. HSE06's solid reservoirs have r²SCAN+rVV10's cells, which are scaled to its own minimum unless they hold layers, chains or molecules. In a limit that is rich in one of the host's elements, the monolayer sets the other's, and no further compound is considered. A method in which the monolayer is unstable against its elements has no such limits. Heights count from the bent sheet, and nearest atoms are in Å from the defect's middle, with z along the normal. Moments are Hirshfeld's. A small v is a vacancy.", "notes": ["In HSE06 and r²SCAN+rVV10 neutral Zr_N is metastable, since the same atoms are lower as another defect, which is described at the end. No barrier between them was calculated, and no other neutral value is of that form.", "Zr_N(-2) fits the model of its charge poorly, so its correction is less sure.", "The charge +3 wasn't tried, and may be stable too."], "host_values": {"lattice_constants_Å": {"HSE06": [3.604], "r²SCAN+rVV10": [3.604], "rev-vdW-DF2": [3.609]}, "bonds_in_HSE06_Å": {"Zr–N": [2.13, 2.15], "Zr–Cl": [2.75]}, "band_gap_eV": {"HSE06": 2.89, "screened hybrid": 3.88, "r²SCAN+rVV10": 2.19, "rev-vdW-DF2": 1.91, "r²SCAN+rVV10 with spin–orbit coupling": 2.19, "G₀W₀ from r²SCAN, on HSE06's structure": 3.54}, "valence_band_from_the_vacuum_eV": {"HSE06": -7.43, "screened hybrid": -7.97, "r²SCAN+rVV10": -6.95, "rev-vdW-DF2": -6.88, "r²SCAN+rVV10 with spin–orbit coupling": -6.95}, "static_screening_length_in_r²SCAN+rVV10_Å": 63.2, "carriers_trapped_by_the_perfect_sheet": {"about": "In the same cells and methods, the sheet with no defect was searched for a pair of holes or of electrons that traps itself, from joined atoms and broken bonds, and in HSE06 for a single carrier, from a few distortions. A positive depth means that they are lower trapped than in the band, and a negative one that the state is metastable. No barrier to trapping was calculated, and none of this was checked against a measurement.", "states": [{"carriers": "two holes", "structure_in_HSE06": "Of the host's atoms, these have drawn together: N–N from 2.69 to 1.55 Å.", "transition": "(+2/0)", "above_the_valence_band_eV": {"HSE06": -0.13, "screened hybrid": 0.3, "r²SCAN+rVV10": -0.67}}]}, "formation_energy_eV_per_formula_unit": {"HSE06": -5.98, "r²SCAN+rVV10": -6.49, "rev-vdW-DF2": -5.94}}, "formation_energy_when_neutral_eV": {"caution": "Some of these results are doubtful; see the notes after them.", "from hcp Zr and N₂ gas": {"HSE06": 8.16, "r²SCAN+rVV10": 8.11, "rev-vdW-DF2": 7.41}, "notes_on_the_results": {"caution": ["A carrier spreads over the cell, so this value depends on the cell's size. In r²SCAN+rVV10 it moves by +0.16 eV from Γ to the zone's boundary. At the charge 0 the same atoms were 2.3 eV lower as another defect, in HSE06, which isn't counted."]}}, "charge_with_the_Fermi_level_at_mid_gap": {"HSE06": "+2 or +1", "screened hybrid": "+2", "r²SCAN+rVV10": "+2 or +1", "rev-vdW-DF2": "+1"}, "charges_stable_within_the_gap": {"HSE06": [2, 1, 0], "screened hybrid": [2, 1, 0]}, "charge_transition_levels": [{"transition": "(+2/+1)", "caution": "Some of these results are doubtful; see the notes after them.", "from_the_vacuum_eV": {"HSE06": -5.91, "screened hybrid": -5.9, "r²SCAN+rVV10": -5.95, "rev-vdW-DF2": -6.19, "r²SCAN+rVV10 with spin–orbit coupling": -5.95}, "above_the_valence_band_eV": {"HSE06": 1.52, "screened hybrid": 2.07, "r²SCAN+rVV10": 1.0, "rev-vdW-DF2": 0.69, "r²SCAN+rVV10 with spin–orbit coupling": 1.0}, "below_the_conduction_band_eV": {"HSE06": 1.37, "screened hybrid": 1.81, "r²SCAN+rVV10": 1.19, "rev-vdW-DF2": 1.22, "r²SCAN+rVV10 with spin–orbit coupling": 1.19}, "notes_on_the_results": {"caution": ["At the charge +2 the same atoms were 0.6 eV lower as another defect, in r²SCAN+rVV10's rough search, which isn't counted."]}}, {"transition": "(+1/0)", "caution": "Some of these results are doubtful; see the notes after them.", "from_the_vacuum_eV": {"HSE06": -4.93, "screened hybrid": -4.9, "r²SCAN+rVV10": -5.07, "rev-vdW-DF2": -5.28, "r²SCAN+rVV10 with spin–orbit coupling": -5.07}, "above_the_valence_band_eV": {"HSE06": 2.5, "screened hybrid": 3.07, "r²SCAN+rVV10": 1.88, "rev-vdW-DF2": 1.6, "r²SCAN+rVV10 with spin–orbit coupling": 1.88}, "below_the_conduction_band_eV": {"HSE06": 0.39, "screened hybrid": 0.81, "r²SCAN+rVV10": 0.31, "rev-vdW-DF2": 0.31, "r²SCAN+rVV10 with spin–orbit coupling": 0.31}, "notes_on_the_results": {"caution": ["A carrier spreads over the cell, so this is a shallow, band-like level whose depth is mostly set by the cell's size, above all in the screened hybrid. In r²SCAN+rVV10 it moves by +0.16 eV from Γ to the zone's boundary. At the charge 0 the same atoms were 2.3 eV lower as another defect, in HSE06, which isn't counted."]}}, {"transition": "(0/-1)", "caution": "Some of these results are doubtful; see the notes after them.", "from_the_vacuum_eV": {"HSE06": -4.06, "screened hybrid": -4.07, "r²SCAN+rVV10": -3.99, "rev-vdW-DF2": -4.26, "r²SCAN+rVV10 with spin–orbit coupling": -3.98}, "above_the_valence_band_eV": {"HSE06": 3.37, "screened hybrid": 3.9, "r²SCAN+rVV10": 2.96, "rev-vdW-DF2": 2.62, "r²SCAN+rVV10 with spin–orbit coupling": 2.96}, "below_the_conduction_band_eV": {"HSE06": -0.48, "screened hybrid": -0.02, "r²SCAN+rVV10": -0.77, "rev-vdW-DF2": -0.71, "r²SCAN+rVV10 with spin–orbit coupling": -0.77}, "notes_on_the_results": {"caution": ["A carrier spreads over the cell at one of the two charges, so this value depends on the cell's size. In r²SCAN+rVV10 it moves by -0.13 eV from Γ to the zone's boundary. At the charge -1 the carrier is lower when spread over the cell in HSE06 and r²SCAN+rVV10, where a higher state that holds it is counted. At the charge 0 the same atoms were 2.3 eV lower as another defect, in HSE06, which isn't counted."]}}, {"transition": "(-1/-2)", "caution": "Some of these results are doubtful; see the notes after them.", "from_the_vacuum_eV": {"HSE06": -3.92, "screened hybrid": -3.95, "r²SCAN+rVV10": -3.94, "rev-vdW-DF2": -4.1, "r²SCAN+rVV10 with spin–orbit coupling": -3.94}, "above_the_valence_band_eV": {"HSE06": 3.5, "screened hybrid": 4.02, "r²SCAN+rVV10": 3.0, "rev-vdW-DF2": 2.78, "r²SCAN+rVV10 with spin–orbit coupling": 3.01}, "below_the_conduction_band_eV": {"HSE06": -0.61, "screened hybrid": -0.14, "r²SCAN+rVV10": -0.81, "rev-vdW-DF2": -0.87, "r²SCAN+rVV10 with spin–orbit coupling": -0.81}, "notes_on_the_results": {"caution": ["At the charge -1 the carrier is lower when spread over the cell in HSE06 and r²SCAN+rVV10, where a higher state that holds it is counted. At the charge -2 the carrier is lower when spread over the cell in r²SCAN+rVV10, where a higher state that holds it is counted."]}}], "agreement_of_the_methods": "HSE06, r²SCAN+rVV10 and rev-vdW-DF2 agree on the sign of the formation energy from the elements, and span 0.75 eV, or 9% of the largest. HSE06, screened hybrid, r²SCAN+rVV10 and rev-vdW-DF2 disagree on its charge at mid-gap, though a level lies close to there. From the vacuum, the 4 functionals' (+2/+1) levels span 0.29 eV, or 10% of HSE06's gap. From the vacuum, the 4 functionals' (+1/0) levels span 0.38 eV, or 13% of HSE06's gap. From the vacuum, the 4 functionals' (0/-1) levels span 0.27 eV, or 9% of HSE06's gap. From the vacuum, the 4 functionals' (-1/-2) levels span 0.18 eV, or 6% of HSE06's gap.", "states": [{"charge": 2, "method": "HSE06", "net_spin_μB": 1, "structure": "One Zr lies 1.14 Å outwards and 0.15 Å sideways from a site of Zr, with 2 N at 2.21 Å, 3 Cl at 2.48 and 2.56 (×2) Å and 7 Zr at 2.69, 3.58 (×2), 3.68 (×2) and 3.88 (×2) Å. From it, that site's other neighbours are 1 N at 4.08 Å. One Zr lies 0.74 Å inwards and 0.89 Å sideways from a site of N, with 5 N at 2.09, 2.35 (×2) and 2.56 (×2) Å and 10 Zr at 2.61, 2.69, 3.04 (×2), 3.23 (×2), 3.87 (×2) and 3.89 (×2) Å. From it, that site's other neighbours are 1 Cl at 3.90 Å. Those two sites are 2.13 Å apart.", "largest_moments_μB": ["Zr 0.35", "Zr 0.13", "Zr 0.09", "Zr 0.09"], "Bader_charges_e": ["Zr +2.08", "Zr +1.22"], "one_electron_levels_in_the_gap_eV": {"HSE06": ["1.20: up, filled, 72% on Zr, 18% on N, 9% on Cl", "1.26: up, filled, 72% on Zr, 16% on Cl, 12% on N", "1.70: up, filled, 69% on Zr, 23% on N, 8% on Cl", "1.30: down, filled, 73% on Zr, 18% on N, 9% on Cl", "1.51: down, filled, 73% on Zr, 16% on Cl, 12% on N", "2.73: down, empty, 66% on Zr, 25% on N, 9% on Cl"], "r²SCAN+rVV10 with spin–orbit coupling": ["0.95: filled", "1.01 (×2): filled", "1.23: filled", "1.31: filled", "2.03: empty"]}, "charge_correction_eV": 3.58, "nearest_atoms": ["Zr 0.00 0.67 2.36", "Zr 0.00 -0.67 0.03", "N -1.48 1.26 0.83", "N 1.48 1.26 0.83", "N 0.00 0.47 -1.72", "Zr 1.85 -2.61 1.47", "Zr -1.85 -2.61 1.47", "N -1.48 -2.29 -0.82", "N 1.48 -2.29 -0.82", "Cl 0.00 2.94 3.36", "Cl 1.93 -0.63 3.43", "Cl -1.93 -0.63 3.43", "Zr 0.00 -1.58 -2.42", "Cl 0.00 -3.60 3.16", "Zr -1.77 1.55 -1.50", "Zr 1.77 1.55 -1.50", "Zr -3.51 0.49 1.25", "Zr 3.51 0.49 1.25", "Zr -1.76 3.57 1.21", "Zr 1.76 3.57 1.21", "N 1.80 -4.60 0.87", "N -1.80 -4.60 0.87", "N 3.56 -1.58 0.87", "N -3.56 -1.58 0.87", "N -3.53 0.52 -0.89", "N 3.53 0.52 -0.89", "Zr -3.53 -1.54 -1.29", "Zr 3.53 -1.54 -1.29", "Cl 3.46 2.52 3.01", "Cl -3.46 2.52 3.02"]}, {"charge": 1, "method": "HSE06", "net_spin_μB": 0, "structure": "One Zr lies 0.80 Å inwards and 0.90 Å sideways from a site of N, with 5 N at 2.15, 2.37 (×2) and 2.58 (×2) Å and 10 Zr at 2.58 (×2), 3.04 (×2), 3.20 (×2), 3.87 (×2) and 3.89 (×2) Å. From it, that site's other neighbours are 1 Cl at 3.97 Å. Of the host's atoms, these have drawn apart: N–Zr from 2.15 to 4.09 Å.", "Bader_charges_e": ["Zr +1.05"], "one_electron_levels_in_the_gap_eV": {"HSE06": ["1.32: filled, 76% on Zr, 15% on N, 9% on Cl", "1.50: filled, 74% on Zr, 14% on Cl, 12% on N", "1.90: filled, 71% on Zr, 21% on N, 9% on Cl"], "r²SCAN+rVV10 with spin–orbit coupling": ["1.06 (×2): filled", "1.26 (×2): filled", "1.58 (×2): filled"]}, "charge_correction_eV": 0.92, "nearest_atoms": ["Zr 0.00 0.00 0.00", "N 0.00 1.19 -1.79", "Zr -1.86 -1.91 1.46", "Zr 1.86 -1.91 1.46", "N 1.50 -1.65 -0.80", "N -1.50 -1.64 -0.81", "Zr 0.00 1.17 2.30", "N 1.51 1.94 0.77", "Zr 0.00 -0.88 -2.43", "N -1.51 1.94 0.76", "Cl 0.00 -2.91 3.15", "Zr 1.77 2.20 -1.49", "Zr -1.77 2.21 -1.49", "Cl -1.98 0.03 3.44", "Cl 1.98 0.03 3.44", "N 1.80 -3.93 0.89", "N -1.81 -3.93 0.89", "N 3.58 -0.92 0.86", "N -3.59 -0.92 0.86", "N 3.56 1.16 -0.91", "N -3.57 1.16 -0.91", "Zr 3.53 -0.89 -1.29", "Zr -3.54 -0.89 -1.29", "Zr 3.50 1.15 1.23", "Zr -3.51 1.15 1.23", "Zr 1.76 -3.91 -1.21", "Zr -1.76 -3.91 -1.21", "Cl 2.13 0.00 -3.54", "Cl -2.13 0.00 -3.54", "Zr 0.00 -5.01 1.33"]}, {"charge": 0, "method": "HSE06", "net_spin_μB": 1, "structure": "One Zr lies 0.80 Å inwards and 0.90 Å sideways from a site of N, with 5 N at 2.15, 2.35 (×2), 2.56 and 2.59 Å and 10 Zr at 2.58 (×2), 3.04 (×2), 3.20 (×2), 3.86 (×2) and 3.89 (×2) Å. From it, that site's other neighbours are 1 Cl at 3.98 Å. Of the host's atoms, these have drawn apart: N–Zr from 2.15 to 4.08 Å.", "Bader_charges_e": ["Zr +1.05"], "electrons_spread_over_the_cell": 1, "one_electron_levels_in_the_gap_eV": {"HSE06": ["1.31: up, filled, 75% on Zr, 15% on N, 9% on Cl", "1.49: up, filled, 74% on Zr, 14% on Cl, 12% on N", "1.89: up, filled, 70% on Zr, 21% on N, 9% on Cl", "1.31: down, filled, 76% on Zr, 15% on N, 9% on Cl", "1.49: down, filled, 74% on Zr, 14% on Cl, 12% on N", "1.90: down, filled, 70% on Zr, 21% on N, 9% on Cl"], "r²SCAN+rVV10 with spin–orbit coupling": ["1.03 (×2): filled", "1.23 (×2): filled", "1.56 (×2): filled"]}, "nearest_atoms": ["Zr 0.00 0.00 -0.01", "N 0.01 1.19 -1.79", "Zr 1.86 -1.90 1.46", "Zr -1.87 -1.91 1.46", "N -1.49 -1.64 -0.80", "N 1.50 -1.64 -0.81", "Zr -0.01 1.18 2.29", "N -1.49 1.93 0.76", "Zr 0.01 -0.89 -2.42", "N 1.52 1.96 0.77", "Cl 0.00 -2.90 3.16", "Zr -1.77 2.20 -1.49", "Zr 1.77 2.21 -1.49", "Cl -1.97 0.04 3.45", "Cl 1.97 0.04 3.44", "N 1.80 -3.92 0.89", "N -1.79 -3.93 0.90", "N -3.59 -0.90 0.88", "N 3.59 -0.91 0.87", "N -3.56 1.16 -0.92", "N 3.57 1.16 -0.92", "Zr -3.53 -0.90 -1.28", "Zr 3.54 -0.89 -1.29", "Zr 3.50 1.16 1.22", "Zr -3.51 1.16 1.22", "Zr -1.76 -3.90 -1.20", "Zr 1.76 -3.90 -1.21", "Cl -2.12 0.01 -3.54", "Zr 0.00 -5.01 1.33", "Cl 2.13 -0.01 -3.56"], "next_states_found": [{"higher_by_eV": {"HSE06": 0.44}, "net_spin_μB": 1, "structure": "One Zr lies 0.10 Å outwards from a site of N, with 3 N at 2.40 Å, 8 Zr at 2.69 (×3), 2.79 and 4.20 (×4) Å and 3 Cl at 2.74 Å. Of the host's atoms, these have drawn together: Zr–Zr from 3.60 to 3.21 Å (×2) and Zr–Zr from 3.60 to 3.22 Å (×4). Its moments are opposed (a broken-symmetry state), so this isn't a true gap between multiplets."}]}, {"charge": -1, "method": "HSE06", "net_spin_μB": 0, "structure": "One Zr lies 0.11 Å outwards and 0.06 Å sideways from a site of N, with 3 N at 2.32 and 2.43 (×2) Å, 8 Zr at 2.67 (×2), 2.75, 2.79, 4.16 (×3) and 4.20 Å and 3 Cl at 2.74 Å. Of the host's atoms, these have drawn together: Zr–Zr from 3.60 to 3.19 Å (×2) and Zr–Zr from 3.60 to 3.21 Å (×4).", "Bader_charges_e": ["Zr +1.23"], "one_electron_levels_in_the_gap_eV": {"HSE06": ["1.52: filled, 74% on Zr, 14% on N, 12% on Cl", "1.86: filled, 70% on Zr, 18% on N, 11% on Cl", "1.97: filled, 73% on Zr, 15% on N, 12% on Cl", "2.30: filled, 65% on Zr, 27% on N, 8% on Cl"], "r²SCAN+rVV10 with spin–orbit coupling": ["1.23 (×2): filled", "1.52 (×2): filled", "1.61 (×2): filled", "1.96 (×2): filled"]}, "charge_correction_eV": 0.77, "nearest_atoms": ["Zr 0.00 0.00 1.02", "N 0.00 1.76 -0.50", "N -1.61 -0.88 -0.58", "N 1.60 -0.88 -0.58", "Zr 0.00 0.08 -1.78", "Zr -2.30 -1.27 1.51", "Zr 2.30 -1.27 1.51", "Zr 0.00 2.71 1.48", "Cl -1.65 1.00 2.96", "Cl 1.64 1.00 2.96", "Cl 0.00 -1.91 2.99", "N 1.86 -3.23 0.93", "N -1.86 -3.23 0.93", "N 1.95 3.29 0.98", "N -1.96 3.29 0.98", "N 3.78 0.07 0.93", "N -3.78 0.07 0.93", "Zr 1.73 3.20 -1.12", "Zr -1.73 3.20 -1.12", "Zr 3.58 0.06 -1.16", "Zr -3.58 0.06 -1.16", "Zr 1.80 -3.05 -1.18", "Zr -1.80 -3.05 -1.18", "Zr 0.00 -4.15 1.35", "Zr -3.65 2.16 1.36", "Zr 3.65 2.16 1.36"], "next_states_found": [{"higher_by_eV": {"HSE06": 0.09}, "net_spin_μB": 2, "structure": "One Zr lies 0.08 Å outwards from a site of N, with 3 N at 2.35 (×2) and 2.44 Å, 8 Zr at 2.68, 2.72 (×2), 2.78 and 4.17 (×4) Å and 3 Cl at 2.73 and 2.75 (×2) Å. Of the host's atoms, these have drawn together: Zr–Zr from 3.60 to 3.21 Å (×6)."}]}, {"charge": -2, "method": "HSE06", "net_spin_μB": 1, "structure": "One Zr lies 0.09 Å outwards from a site of N, with 3 N at 2.33 (×2) and 2.42 Å, 8 Zr at 2.69, 2.73 (×2), 2.78 and 4.17 (×4) Å and 3 Cl at 2.74 and 2.76 (×2) Å. Of the host's atoms, these have drawn together: Zr–Zr from 3.60 to 3.16 Å (×2), Zr–Zr from 3.60 to 3.17 Å (×2) and Zr–Zr from 3.60 to 3.19 Å (×2).", "largest_moments_μB": ["Zr 0.45", "Zr 0.13", "Zr 0.13", "Zr 0.07", "Zr 0.07", "Zr 0.06", "Zr 0.06"], "Bader_charges_e": ["Zr +1.30"], "one_electron_levels_in_the_gap_eV": {"HSE06": ["1.33: up, filled, 73% on Zr, 15% on N, 12% on Cl", "1.54: up, filled, 73% on Zr, 15% on N, 12% on Cl", "1.71: up, filled, 74% on Zr, 15% on N, 11% on Cl", "2.23: up, filled, 62% on Zr, 30% on N, 8% on Cl", "2.35: up, filled, 62% on Zr, 32% on N, 6% on Cl", "1.59: down, filled, 74% on Zr, 14% on N, 12% on Cl", "1.95: down, filled, 69% on Zr, 20% on N, 11% on Cl", "1.99: down, filled, 66% on Zr, 24% on N, 10% on Cl", "2.28: down, filled, 62% on Zr, 29% on N, 8% on Cl"], "r²SCAN+rVV10 with spin–orbit coupling": ["1.10: filled", "1.30 (×2): filled", "1.45: filled", "1.61 (×2): filled", "1.93: filled", "1.97: filled", "2.00: filled"]}, "charge_correction_eV": 3.24, "nearest_atoms": ["Zr 0.00 0.00 1.01", "N 1.53 -0.88 -0.52", "N 0.00 1.76 -0.52", "N -1.59 -0.92 -0.56", "Zr 0.03 0.02 -1.77", "Zr -2.29 -1.32 1.51", "Zr 2.34 -1.34 1.48", "Zr 0.01 2.69 1.49", "Cl 1.66 0.96 2.98", "Cl -1.66 0.97 2.99", "Cl 0.01 -1.93 2.99", "N -1.85 -3.28 0.94", "N -3.77 0.04 0.94", "N 1.96 3.25 0.98", "N 3.80 0.07 0.98", "N 1.85 -3.31 0.97", "N -1.95 3.26 0.97", "Zr 1.77 3.14 -1.12", "Zr 3.60 -0.04 -1.12", "Zr -1.73 3.15 -1.13", "Zr 1.87 -3.07 -1.13", "Zr -1.77 -3.09 -1.16", "Zr -3.56 0.02 -1.16", "Zr 0.01 -4.21 1.36", "Zr -3.64 2.12 1.36", "Zr 3.68 2.12 1.37"], "next_states_found": [{"higher_by_eV": {"HSE06": 0.12}, "net_spin_μB": 3, "structure": "One Zr lies 0.05 Å outwards from a site of N, with 3 N at 2.31 (×2) and 2.33 Å, 8 Zr at 2.73 (×2), 2.75 (×2) and 4.13 (×4) Å and 3 Cl at 2.75 and 2.78 (×2) Å. Of the host's atoms, these have drawn together: Zr–Zr from 3.60 to 3.15 Å (×2), Zr–Zr from 3.60 to 3.16 Å (×2) and Zr–Zr from 3.60 to 3.24 Å (×2)."}]}], "lowest_neutral_shapes_of_the_search": [{"method": "r²SCAN+rVV10, roughly, in the small cell", "above_the_lowest_eV": 0.0, "net_spin_μB": 1, "structure": "One Zr lies 0.79 Å inwards and 0.86 Å sideways from a site of N, with 5 N at 2.15, 2.40 (×2), 2.63 and 2.65 Å and 10 Zr at 2.57, 2.59, 2.98, 3.00, 3.24 (×2), 3.85, 3.87 (×2) and 3.90 Å. From it, that site's other neighbours are 1 Cl at 3.97 Å. Of the host's atoms, these have drawn apart: N–Zr from 2.17 to 4.01 Å."}, {"method": "r²SCAN+rVV10, roughly, in the small cell", "above_the_lowest_eV": 0.63, "net_spin_μB": 1, "structure": "One Zr lies 0.07 Å outwards and 0.05 Å sideways from a site of N, with 3 N at 2.41 Å, 8 Zr at 2.67 (×2), 2.69, 2.81, 4.13 and 4.18 (×3) Å and 3 Cl at 2.76 Å. Of the host's atoms, these have drawn together: Zr–Zr from 3.60 to 3.17 Å, Zr–Zr from 3.60 to 3.18 Å (×2) and Zr–Zr from 3.60 to 3.19 Å."}, {"method": "r²SCAN+rVV10, roughly, in the small cell", "above_the_lowest_eV": 1.67, "net_spin_μB": 1, "structure": "One Zr lies 0.65 Å outwards and 0.66 Å sideways from a site of N, with 1 N at 2.18 Å, 8 Zr at 2.37, 2.83 (×2), 3.05, 3.90, 3.93 and 4.02 (×2) Å and 3 Cl at 2.58 (×2) and 2.97 Å. From it, that site's other neighbours are 2 N at 3.49 Å. Of the host's atoms, these have drawn together: Zr–Zr from 3.60 to 2.99 Å and Zr–Zr from 3.60 to 3.00 Å. Of the host's atoms, these have drawn apart: Cl–Zr from 2.75 to 3.36 Å and Cl–Zr from 2.75 to 3.38 Å."}], "the_same_neutral_atoms_as_another_defect": {"lower_by_eV": {"HSE06": 2.26, "r²SCAN+rVV10": 1.88}, "method": "HSE06", "net_spin_μB": 1, "structure": "One Cl lies 2.13 Å outwards and 0.26 Å sideways from a site of Cl, with 1 Zr at 2.35 Å. From it, that site's other neighbours are 3 Zr at 4.34, 4.55 and 4.60 Å and 2 N at 4.71 and 4.82 Å. One Zr lies 0.41 Å outwards and 1.34 Å sideways from a site of Cl, with 3 Cl at 2.35 and 2.56 (×2) Å, 1 N at 2.49 Å and 4 Zr at 2.98 (×2), 3.60 and 4.07 Å. A site of N is empty, and around it N–Zr is 2.09 (×3) and 2.10 (×3) Å, against 2.13 and 2.15 Å in the perfect sheet. Those two sites are 3.06 Å apart."}, "run_times": ["r²SCAN+rVV10 single point in our DFT code (72 atoms): 18 s on 4 vCPUs (AMD EPYC).", "r²SCAN+rVV10 rough relaxations of the search, up to eight in turn, in our DFT code, 16 runs (72 atoms): 61 to 2,932 s each on 4 vCPUs (AMD EPYC, Intel Xeon).", "relaxations with a learned potential, and not DFT (72 atoms): 11 s on one shared H100.", "relaxations with the learned potential PET-MAD, and not DFT (72 atoms): 133 s on 16 vCPUs (Intel Xeon).", "r²SCAN+rVV10 single point in our DFT code, 7 runs (162 atoms): 46 to 394 s each on 16 vCPUs (AMD EPYC, Intel Xeon).", "r²SCAN+rVV10 relaxation in our DFT code, 12 runs (162 atoms): 89 to 707 s each on 16 vCPUs (AMD EPYC, Intel Xeon).", "HSE06 single point in our DFT code (162 atoms): 19 s on one H200.", "HSE06 relaxation in our DFT code, 8 runs (162 atoms): 258 to 7,265 s each on 16 vCPUs (AMD EPYC, AMD EPYC 9R45, Intel Xeon).", "r²SCAN+rVV10 search for a lower electronic state in our DFT code, 6 runs (162 atoms): 293 to 1,414 s each on 16 vCPUs (AMD EPYC, Intel Xeon).", "HSE06 search for a lower electronic state in our DFT code, in which at least one calculation stopped for want of memory (162 atoms): 3,924 s on 16 vCPUs (Intel Xeon).", "HSE06 search for a lower electronic state in our DFT code (162 atoms): 1,375 s on 60 vCPUs (Intel Xeon).", "HSE06 relaxation in our DFT code, 3 runs (162 atoms): 15 to 60 s each on one H100.", "HSE06 search for a lower electronic state in our DFT code, 5 runs (162 atoms): 58 to 168 s each on one H100.", "screened hybrid single point in our DFT code (162 atoms): 34 s on one H200.", "screened hybrid single point with a search for a lower electronic state in our DFT code, 5 runs (162 atoms): 59 to 211 s each on one H100.", "rev-vdW-DF2 single point in our DFT code (162 atoms): 36 s on 16 vCPUs (AMD EPYC).", "rev-vdW-DF2 relaxation with a search for a lower electronic state in our DFT code, 5 runs (162 atoms): 114 to 1,459 s each on 16 vCPUs (AMD EPYC, Intel Xeon).", "r²SCAN+rVV10 spin–orbit single point in our DFT code (162 atoms): 17 s on one H200.", "r²SCAN+rVV10 spin–orbit single point with a search for a lower electronic state in our DFT code, 5 runs (162 atoms): 25 to 81 s each on one H100."]}